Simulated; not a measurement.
{"material": "amorphous Hf₆₂Al₃₈ oxide", "family": "optical oxide films and glasses", "design": {"base": "Hf", "second": "Al", "second_percent": 38, "third": null, "third_percent": 0, "fourth": null, "fourth_percent": 0}, "nominal_atomic_percent": {"Al": 13.52, "Hf": 22.06, "O": 64.41}, "method": "The learned potential PET-MAD-S 1.6 cooled 6 melts of about 103 atoms (starting temperature 3900 to 4400 K) at 87 to 97 K/ps, with its pressure corrected to DFT's, to 45% of their starting temperature, and then to 300 K in a few ps. r²SCAN+rVV10 then relaxed each glass's atoms and volume at 0 K. Springs kept the hot anions from pairing. So fast a quench leaves more disorder than a real glass has, and the composition may really crystallise or unmix. VASP then calculated the cells in r²SCAN+rVV10 at one k-point, without spin. A cell counts as relaxed if no force is over 0.15 eV/Å. A learned potential proposes how the ions follow a strain or a field, and directions in which it slides are pinned. That can leave one cell's modulus a fifth too high. The moduli are Voigt's averages, an upper bound. Neighbours are counted within 1.32 times the cation's usual distance to its three nearest anions, and their means are over the cations. The mean bond length averages each kind of bond's median. The formation energy is from the elements' crystals and molecules, whose runs had their own cutoff and k-meshes, with no correction. The electrons' responses are plain r²SCAN's. The spectrum is of independent electrons on a finer mesh, with the empty bands raised by HSE06's shift. Tauc's line is fitted where α is 30,000 to 200,000 per cm, and no gap is given where it ends well below the cells' lowest transitions. The index is at 633 nm, from ε∞ in a finite field, with that spectrum's dispersion.", "check_against_measurements": {"summary": "Against measurements on dense films and bulk glasses of oxides and oxynitrides, this method's mean error, and its root-mean-square error in a change, were: density 1% low and 5% (45 cases); Young's modulus 18% low and 21% (29 cases); index 1% high and 3% (34 cases); dielectric constant κ 3% low and 37% (76 cases); Tauc gap 13% low and 23% (31 cases, and 1 with no value). Over amorphous materials of all sorts, they were 1% high and 2% for 50 bond lengths, and 1% high and 13% for 53 coordination numbers. No formation energy or thermal conductivity was compared.", "properties": {"density": {"bar": "met", "least_change_taken_as_resolved": "12%"}, "Young's modulus": {"bar": "missed, with an error in a change of 21% (23% among films), against a bar of 11% and 64% for predicting no change", "least_change_taken_as_resolved": "26%"}, "refractive index": {"bar": "missed, with an error in a change of 4.1% among films, against a bar of 3.5% and 19% for predicting no change", "least_change_taken_as_resolved": "7%"}, "dielectric constant κ": {"bar": "missed, with an error in a change of 37% (45% among films), against a bar of 15% and 90% for predicting no change", "least_change_taken_as_resolved": "57%"}, "Tauc gap": {"bar": "missed, with an error in a change of 23%, against a bar of 9% and 39% for predicting no change", "least_change_taken_as_resolved": "26%"}, "mean bond length": {"bar": "missed, with an error in a change of 2.7% among films, against a bar of 2% and 22% for predicting no change", "least_change_taken_as_resolved": "4%"}, "mean coordination number": {"bar": "missed, with an error in a change of 13% (15% among films), against a bar of 10% and 69% for predicting no change", "least_change_taken_as_resolved": "17%"}}}, "density_g_per_cm3": {"mean": 7.561, "standard_error": 0.052, "cells": 6}, "youngs_modulus_gpa": {"mean": 149.461, "standard_error": 3.626, "cells": 6}, "refractive_index": {"mean": 1.964, "standard_error": 0.005, "cells": 4}, "static_dielectric_constant": {"mean": 16.605, "standard_error": 0.7, "cells": 4}, "tauc_gap_ev": {"mean": 5.609, "standard_error": 0.035, "cells": 4}, "mean_coordination": {"mean": 5.695, "standard_error": 0.035, "cells": 6}, "mean_bond_length_angstrom": {"mean": 2.015, "standard_error": 0.003, "cells": 6}, "formation_energy_ev_per_atom": {"mean": -3.547, "standard_error": 0.006, "cells": 6}, "reuss_lower_bound_on_youngs_modulus_gpa": 126.679, "neighbours": {"Al": {"O": {"number": 4.583, "median_distance_angstrom": 1.802}}, "Hf": {"O": {"number": 6.382, "median_distance_angstrom": 2.11}}, "O": {"Al": {"number": 0.967, "median_distance_angstrom": 1.802}, "Hf": {"number": 2.181, "median_distance_angstrom": 2.11}}}, "spectrum": {"note": "Near and below the gap it includes the defect states that so fast a quench leaves.", "photon_energy_ev": [4.6, 5.1, 5.6, 6.1, 6.6, 7.1, 7.6, 8.1, 8.6], "epsilon_2": [0.0, 0.005, 0.036, 0.269, 0.924, 2.042, 3.274, 4.002, 4.289]}, "notes_on_the_results": {"remarks": ["HSE06's highest filled and lowest empty levels at Γ, which may be a defect's, lie 4.94, 5.32, 5.66, 5.19 eV apart in the cells. It puts the six levels on each side of the gap 1.14 eV further apart, on average, than r²SCAN does.", "Tauc's line is fitted to the cells' mean r²SCAN spectrum of independent electrons, raised by that much, where α is 30,000 to 200,000 cm⁻¹. α first reaches 10,000 cm⁻¹ at 5.80 eV and 100,000 cm⁻¹ at 6.50 eV.", "The cells' own indices are 1.948, 1.972, 1.970, 1.965, and those cells' mean density is 7.502 g/cm³."]}, "run_times": ["melt and quench on the learned potential PET-MAD-S 1.6 (with VASP's single points, to correct its pressure), 4 runs (101 to 104 atoms): 3,769 to 8,519 s each on 4 vCPUs (AMD EPYC, Intel Xeon).", "r²SCAN+rVV10 relaxation in VASP, 6 runs (101 to 104 atoms): 342 to 562 s each on 16 vCPUs (AMD EPYC, Intel Xeon).", "r²SCAN response to a field in VASP, 4 runs (101 to 104 atoms): 656 to 1,629 s each on 16 vCPUs (AMD EPYC, Intel Xeon).", "r²SCAN+rVV10 force constants in VASP, 4 runs (101 to 104 atoms): 468 to 982 s each on 16 vCPUs (AMD EPYC, Intel Xeon).", "r²SCAN+rVV10 elastic constants in VASP, 6 runs (101 to 104 atoms): 790 to 1,553 s each on 16 vCPUs (AMD EPYC, Intel Xeon).", "HSE06 levels in VASP, 4 runs (101 to 104 atoms): 134 to 232 s each on 16 vCPUs (AMD EPYC, Intel Xeon).", "r²SCAN optical spectrum in VASP, 4 runs (101 to 104 atoms): 490 to 878 s each on 16 vCPUs (AMD EPYC, Intel Xeon).", "melt and quench on the learned potential PET-MAD-S 1.6, 2 runs (104 atoms): 3,423 to 3,674 s each on 4 vCPUs (Intel Xeon)."]}